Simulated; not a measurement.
{"formula": "CaSc2Cu3", "space_group": "P4/mmm", "property": "electric field gradients and quadrupole couplings", "method": {"name": "r²SCAN", "program": "dft", "known_error": "In our tests on 74 crystals, 83 quadrupole couplings of various elements lay typically 10% from the measured ones, and within 25% four times in five, though small ones can be far off."}, "notes": ["The gradients are for atoms at rest. Vzz is the tensor's principal value of largest size. A coupling is the size of eQVzz/h, for the isotope's tabulated quadrupole moment Q (Stone, IAEA, INDC(NDS)-0833, 2021). A site's number counts its element's sites in the structure's order."], "caution": "Some of these results are doubtful; see the notes after them.", "values": {"sites": {"Ca": {"Vzz_1e21_V_per_m2": -2.4, "asymmetry": 0.0, "isotope": "43Ca", "quadrupole_coupling_size_MHz": 2.36, "highest_NQR_line_MHz": 0.507}, "Sc": {"Vzz_1e21_V_per_m2": 1.43, "asymmetry": 0.0, "isotope": "45Sc", "quadrupole_coupling_size_MHz": 7.63, "highest_NQR_line_MHz": 1.63}, "Cu1": {"Vzz_1e21_V_per_m2": -1.86, "asymmetry": 0.0, "Vzz_axis": "along c (towards a neighbouring Cu)", "isotope": "63Cu", "quadrupole_coupling_size_MHz": 9.91, "highest_NQR_line_MHz": 4.95}, "Cu2": {"Vzz_1e21_V_per_m2": -1.06, "asymmetry": 0.0, "Vzz_axis": "along c (towards a neighbouring Cu)", "isotope": "63Cu", "quadrupole_coupling_size_MHz": 5.62, "highest_NQR_line_MHz": 2.81}}}, "structure": {"cell": {"a": 3.333, "c": 9.972}, "sites": [["Ca", "1a", 0, 0, 0], ["Sc", "2g", 0, 0, 0.3415], ["Cu", "1d", 0.5, 0.5, 0.5], ["Cu", "2h", 0.5, 0.5, 0.2058]], "relaxed_in": "r²SCAN", "starting_structure": "a calculated one from the Alexandria database"}, "ground_state": {"method": "r²SCAN", "program": "dft", "energy_above_hull_meV_per_atom": 37, "magnetic_order": "none"}, "notes_on_the_results": {"notes": ["By Löwdin's projections, Cu1's d orbitals hold 9.69 electrons, and dxy + dx²−y² − (dxz + dyz)/2 − dz² is +0.01, with z along the axis of Vzz; Cu2's d orbitals hold 9.71 electrons, and dxy + dx²−y² − (dxz + dyz)/2 − dz² is −0.01, with z along the axis of Vzz. These counts move charge from anions to cations, so they compare only between sites with like neighbours, and to about 0.03 electron. A positive imbalance makes Vzz more positive, but uneven p orbitals, which aren't counted, often outweigh it.", "At Ca and Sc, a coarser mesh of k-points may change the gradient by up to a quarter, or by 0.04 × 10²¹ V/m² where it is small."]}, "run_times": {"this_property": ["r²SCAN single point with electric field gradients (6 atoms, 3,468 k-points): 13 s on 16 vCPUs (AMD EPYC).", "r²SCAN single point with electric field gradients (6 atoms, 1,800 k-points): 18 s on 4 vCPUs (AMD EPYC).", "r²SCAN single point (6 atoms, 768 k-points): 16 s on 4 vCPUs (AMD EPYC).", "Together these used 5.7 vCPU-minutes."]}}